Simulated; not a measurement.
{"formula": "Y3Ni6Al2", "space_group": "Im-3m", "property": "vacancy", "of": {"defect": "Al vacancy", "charge": 0}, "method": {"name": "r²SCAN supercell, relaxed in a fixed cell", "program": "dft", "known_error": "In 25 pure metals the vacancy's energy was 0.3 eV from the measured one on average and up to 1.1 eV off; no alloy or metallic compound was checked, and of magnetic compounds only two oxides, whose O vacancies were 0.3 and 0.9 eV too high."}, "notes": ["It is in a supercell of 88 atoms that repeats every 12.6 Å.", "In the compound the chemical potential of Al is at most its element's, and wherever it is lower, the vacancy costs less by as much."], "caution": "Some of these results are doubtful; see the notes after them.", "values": {"formation_energy_with_its_atom_put_in_its_element_eV": 2.72, "the_same_with_no_atom_moved_eV": 2.82, "element_as": "fcc Al (space group Fm-3m)", "change_of_net_moment_muB": 0.0}, "structure": {"cell": {"a": 8.882}, "sites": [["Y", "12e", 0.2942, 0, 0], ["Ni", "24h", 0, 0.3332, 0.3332], ["Al", "8c", 0.25, 0.25, 0.25]], "relaxed_in": "r²SCAN", "starting_structure": "a measured one from the Crystallography Open Database"}, "ground_state": {"method": "r²SCAN", "program": "dft", "energy_above_hull_meV_per_atom": 0, "magnetic_order": "none"}, "notes_on_the_results": {"notes": ["The energy with no atom moved is rough, since it adds the gain by relaxing as found on the relaxation's coarser k-points.", "Relaxing moves the nearest atoms: 6 Ni by 0.01 Å inwards.", "The final run's finer k-points raised the vacancy's energy by 0.11 eV, which is included. A learned potential (PET-OMat) gave DFT its first guess, and found no other low minimum by pushing the atoms around this vacancy."]}, "run_times": {"this_property": ["The learned potential PET-OMat, relaxations of a supercell with a vacancy (87 atoms, 1 defect position): 44 s on 16 vCPUs (AMD EPYC).", "r²SCAN relaxation in a fixed cell, 2 runs (16 k-points): 31 s (87 atoms, 3 steps) and 40 s (88 atoms, 4 steps) on 16 vCPUs (AMD EPYC).", "r²SCAN single point, 5 runs: from 16 s (22 atoms, 500 k-points) to 90 s (87 atoms, 5×5×5 k-mesh) on 16 vCPUs (AMD EPYC), summing to 5.0 min.", "r²SCAN single point (22 atoms, 4×4×4 k-mesh): 10 s on 4 vCPUs (AMD EPYC).", "Together these used 1.8 vCPU-hours.", "Its runs, timed or not, include those on the perfect crystal, but not any shared ones behind its element's energy."]}}